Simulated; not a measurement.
{"formula": "Cs4Al2S5", "space_group": "P-1", "property": "refractive index and optical absorption", "method": {"name": "r²SCAN+rVV10 by independent particles, moved to HSE06's gap, without excitons, local fields, phonons or spin–orbit coupling", "program": "dft", "known_error": "In our tests on 54 crystals with direct gaps over 1.2 eV, it missed the refractive index measured below the gap by 3% on average, while Abbe numbers were about a quarter too high, and absorption near the edge was often only half the measured."}, "notes": ["The remaining notes are on the crystal's structure and ground state.", "The gap in r²SCAN+rVV10 is typically 20 to 30% too narrow, by our tests."], "values": {"refractive_index_at_long_wavelengths": 1.93, "electronic_permittivity": 3.71, "refractive_index_at_589_nm": 1.98, "refractive_index_at_589_nm_by_polarisation": {"at 38° from b": 1.95, "at 29° from a": 1.97, "at 39° from c": 2.01}, "birefringence_at_long_wavelengths": 0.052, "birefringence_at_589_nm": 0.06, "abbe_number": 24, "onset_of_direct_absorption_at_1_per_μm_eV": 4.27, "onset_above_band_gap_eV": 0.17, "onset_of_direct_absorption_at_10_per_μm_eV": 4.93, "direct_absorption_at_589_nm_per_μm": 0, "efficiency_of_an_ideal_solar_cell_0.5_μm_thick_by_direct_absorption_percent": 0.0}, "structure": {"cell": {"a": 7.593, "b": 8.999, "c": 10.73, "alpha": 77.48, "beta": 85.97, "gamma": 80.38}, "sites": [["Cs", "2i", 0.0546, 0.1064, 0.2525], ["Cs", "2i", 0.2184, 0.5737, 0.3717], ["Cs", "2i", 0.4027, 0.7935, 0.9903], ["Cs", "2i", 0.4178, 0.8245, 0.5908], ["Al", "2i", 0.0921, 0.4137, 0.9031], ["Al", "2i", 0.2699, 0.2261, 0.7139], ["S", "2i", 0.0936, 0.1667, 0.8978], ["S", "2i", 0.1502, 0.1947, 0.5406], ["S", "2i", 0.1913, 0.455, 0.0852], ["S", "2i", 0.2577, 0.4853, 0.7247], ["S", "2i", 0.4562, 0.9038, 0.263]], "relaxed_in": "r²SCAN+rVV10", "starting_structure": "a guess, made by putting other elements into another crystal's structure, and relaxing or resizing it with learned potentials"}, "ground_state": {"method": "r²SCAN+rVV10", "program": "dft", "energy_above_hull_meV_per_atom": 0, "magnetic_order": "none"}, "notes_on_the_results": {"notes": ["Every transition is moved up by 0.54 eV, which makes the least direct gap 4.09 eV, as in HSE06. That is also its band gap.", "The transition across r²SCAN+rVV10's least direct gap, at Γ, is forbidden or nearly so: its Kane energy 2|p|²/m is under 0.01 eV. The first transition at that point whose mean Kane energy is 1 eV or more lies 0.45 eV higher.", "Some polarisation reaches 1 per μm at 4.23 eV, and at 4.56 eV all of them do, a spread of 0.33 eV. The first polarisation lies at 32° from a and the last at 31° from b, 87° apart.", "Up to 11 eV, the mean ε₂, smoothed by 0.1 eV, has a peak of 5.9 at 7.0 eV.", "The onsets share the error of HSE06's gap. In our tests on crystals other than halides to which it gave 4 to 6 eV, HSE06 missed 14 measured band gaps by 0.4 eV on average, nearly always too narrow, and 28 edges of absorption by as much, either way."]}, "run_times": {"this_property": ["HSE06 single point with band energies (22 atoms, 12 k-points, bands at 7 k-points): 19 s on 32 vCPUs (AMD EPYC).", "r²SCAN+rVV10 single point with independent-particle optics (22 atoms, 32 k-points, 194 bands, k·p interpolation between the k-points): 72 s on 16 vCPUs (Intel Xeon).", "r²SCAN+rVV10 single point with independent-particle optics (22 atoms, 32 k-points, 1 k-point for the optics, 58 empty bands): 31 s on 16 vCPUs (Intel Xeon).", "Together these used 38 vCPU-minutes."]}}